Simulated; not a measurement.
{"formula": "Sr2BiInSe5", "space_group": "Cmc2_1", "property": "surface energy and band edges", "of": {"face": "(1 0 0)", "termination": "half a plane of Sr2BiInSe5, with Sr2BiInSe5 at 2.10 Å beneath it as cut"}, "method": {"name": "r²SCAN+rVV10 on a slab", "program": "dft"}, "notes": ["The cut leaves half of one plane on each side, and a face that ends in a whole plane can have very different values.", "The cut breaks 10.0 Sr–Se (3.15 to 3.42 Å), 3.3 Bi–Se (2.88 to 3.03 Å) and 1.7 In–Se (2.60 Å) bonds per nm², for the two new faces together.", "The slab is bare and stoichiometric. A learned potential (PET-OMat) chose its cut and starting positions, from which r²SCAN+rVV10 relaxed it, with its middle held.", "The values leave out spin–orbit coupling.", "The remaining notes are on the crystal's structure and ground state.", "With spin–orbit coupling a gap in r²SCAN+rVV10 is usually too narrow, so it needn't be nearer the real one than the gap without."], "caution": "Some of these results are doubtful; see the notes after them.", "values": {"surface_energy_J_per_m2": null, "ionisation_energy_eV": null, "electron_affinity_eV": null}, "structure": {"cell": {"a": 4.209, "b": 18.587, "c": 12.927}, "sites": [["Sr", "4a", 0, 0.1114, 0], ["Sr", "4a", 0, 0.1281, 0.3684], ["Bi", "4a", 0, 0.216, 0.6588], ["In", "4a", 0, 0.4441, 0.2399], ["Se", "4a", 0, 0.045, 0.6226], ["Se", "4a", 0, 0.282, 0.0065], ["Se", "4a", 0, 0.3128, 0.3222], ["Se", "4a", 0, 0.3627, 0.6812], ["Se", "4a", 0, 0.494, 0.9143]], "relaxed_in": "r²SCAN+rVV10", "starting_structure": "a calculated one from the Alexandria database", "slab": {"atoms": 144, "thickness_A": 16.8, "surface_cell": {"a": 12.93, "b": 18.59, "gamma": 90.0}}}, "ground_state": {"method": "r²SCAN+rVV10", "program": "dft", "energy_above_hull_meV_per_atom": 0, "magnetic_order": "none"}, "notes_on_the_results": {"notes": ["More than 3.5 Å below the face, neighbouring atoms move 0.7 Å against each other as the slab relaxes, so it may no longer be a piece of this crystal. So its figures are unreliable, and none is given as a value.", "The remaining notes are on the crystal's structure and ground state.", "Spin–orbit coupling narrows the gap in r²SCAN+rVV10 little, if at all. In our tests on such compounds of Pb, Bi or Po, that gap was typically 20 to 30% narrower than HSE06's, which may itself be too wide."], "on_the_method": {"known_error": "None applies, since it gives no value."}}, "run_times": {"this_property": ["The learned potential PET-OMat, first guess at the structure, which DFT may not use (18 atoms): 10 s on 4 vCPUs (Intel Xeon).", "The learned potential PET-OMat, screening and relaxations of candidate slabs, 4 runs (at most 128 atoms): from 38 s (1 face) to 5.7 min (15 faces) on 16 vCPUs, summing to 9.5 min.", "r²SCAN+rVV10 relaxation in a fixed cell, 7 runs (cell with vacuum): from 20 s (36 atoms, 4 k-points, 6 steps) to 5.0 min (144 atoms, 2 k-points, 9 steps) on 16 vCPUs, summing to 16 min.", "r²SCAN+rVV10 single point, 21 runs: from 15 s (18 atoms, 70 k-points) to 9.1 min (144 atoms, 4 k-points, cell with vacuum) on 16 vCPUs, summing to 49 min.", "r²SCAN+rVV10 single point, 5 runs: from 16 s (36 atoms, 3 k-points, cell with vacuum) to 21 s (18 atoms, 48 k-points) on 4 vCPUs (AMD EPYC), summing to 87 s.", "r²SCAN+rVV10 single point with band energies, 3 runs (cell with vacuum): from 3.0 min (54 atoms, 10 k-points, bands at 21 k-points) to 13 min (144 atoms, 4 k-points, bands at 9 k-points) on 16 vCPUs (Intel Xeon), summing to 26 min.", "r²SCAN+rVV10 single point with band energies, 2 runs (18 atoms, bands at 1 k-point): 11 s (20 k-points) and 19 s (60 k-points) on 4 vCPUs (AMD EPYC).", "HSE06 single point with band energies (18 atoms, 60 k-points, bands at 1 k-point): 33 s on 32 vCPUs (AMD EPYC).", "HSE06 single point, 2 runs (cell with vacuum): 2.0 min (36 atoms, 3 k-points) and 3.8 min (90 atoms, 1 k-point) on 16 vCPUs (Intel Xeon).", "Together these used 29 vCPU-hours.", "These runs were for 7 cuts of its faces together."]}}